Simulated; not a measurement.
{"formula": "Cu2BeSiSe4", "space_group": "I-42m", "property": "effective masses", "method": {"name": "r²SCAN without spin–orbit coupling or phonons, as the bare bands' conductivity masses, averaged over each edge's carriers at 300 K", "program": "The DFT code and BoltzTraP2 26.3.1", "known_error": "In our tests against HSE06 with spin–orbit coupling, r²SCAN's mean masses were 8% off for the electrons of 12 semiconductors and 13% off for the holes of nine, which were mostly too light."}, "notes": ["A carrier's mass is the harmonic mean over directions.", "The distance to the next band is the least at one k-point, among the states within 0.1 eV of the edge.", "Spin–orbit coupling splits a degenerate valence top, and can make the holes' density-of-states mass lighter.", "Coordinates of k are in the reciprocal axes of the conventional cell.", "The remaining notes are on the crystal's structure and ground state.", "Another structure of this formula, one from our own calculations in space group I-4, lies 34 meV per atom below the crystal.", "r²SCAN puts Cu's and Ag's filled d levels too high, so such a compound's gap is typically 0.6 to 1.1 eV too narrow, and can close."], "structure": {"cell": {"a": 5.312, "c": 11.176}, "sites": [["Cu", "4d", 0, 0.5, 0.25], ["Be", "2a", 0, 0, 0], ["Si", "2b", 0, 0, 0.5], ["Se", "8i", 0.247, 0.247, 0.1187]], "relaxed_in": "r²SCAN", "starting_structure": "a calculated one, made by putting other elements into a structure from the Materials Project or the Crystallography Open Database and relaxing it with the learned potential PET-OMat"}, "values": {"electron_mass_mₑ": 0.37, "electron_masses_by_direction_mₑ": {"in the ab plane": 0.31, "along c": 0.63}, "electron_density_of_states_mass_mₑ": 0.67, "effective_density_of_conduction_states_at_300_K_per_cm3": 1.4e+19, "conduction_bottom_at": "zone-boundary point k = (0.5, 0.5, 0)", "distance_to_the_next_conduction_band_eV": 0.54, "hole_mass_mₑ": 0.65, "hole_masses_by_direction_mₑ": {"in the ab plane": 0.66, "along c": 0.63}, "hole_density_of_states_mass_mₑ": 1.4, "effective_density_of_valence_states_at_300_K_per_cm3": 4.2e+19, "valence_top_at": "Γ", "distance_to_the_next_valence_band_eV": 0.0}, "ground_state": {"method": "r²SCAN", "program": "dft", "energy_above_hull_meV_per_atom": 37, "magnetic_order": "none"}, "notes_on_the_results": {"notes": ["Two bands meet at the valence top."]}, "run_times": {"this_property": ["r²SCAN single point with band energies (8 atoms, 75 k-points, bands at 46 k-points): 9 s on 4 vCPUs (AMD EPYC).", "r²SCAN single point with band energies, 5 runs (8 atoms, 75 k-points): from 10 s (bands at 210 k-points) to 16 s (bands at 320 k-points) on 16 vCPUs (AMD EPYC), summing to 63 s.", "BoltzTraP2, band interpolation and Boltzmann transport (8 atoms, 3 bands, 674 irreducible k-points): 35 s on 4 vCPUs (AMD EPYC).", "Together these used 20 vCPU-minutes."]}}